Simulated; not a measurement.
{"formula": "YMg2Au4In", "space_group": "R-3m", "property": "electric field gradients and quadrupole couplings", "method": {"name": "r²SCAN", "program": "dft", "known_error": "These runs use's own PAW data, which differ from the ground state's."}, "notes": ["The gradients are for atoms at rest. Vzz is the tensor's principal value of largest size. A coupling is the size of eQVzz/h, for the isotope's tabulated quadrupole moment Q (Stone, IAEA, INDC(NDS)-0833, 2021). A site's number counts its element's sites in the structure's order.", "Spin–orbit coupling is left out, which can move the gradients at and beside Au and In. In our tests it moved some heavy elements' by next to nothing, and Bi's in Bi₂Se₃ by over half."], "caution": "Some of these results are doubtful; see the notes after them.", "structure": {"cell": {"a": 4.625, "c": 25.974}, "sites": [["Y", "3a", 0, 0, 0], ["Mg", "6c", 0, 0, 0.2442], ["Au", "6c", 0, 0, 0.1192], ["Au", "6c", 0, 0, 0.3885], ["In", "3b", 0, 0, 0.5]], "relaxed_in": "r²SCAN", "starting_structure": "a calculated one from the Alexandria database"}, "values": {"sites": {"Y": {"Vzz_1e21_V_per_m2": -2.32, "asymmetry": 0.0}, "Mg": {"Vzz_1e21_V_per_m2": 1.71, "asymmetry": 0.0, "isotope": "25Mg", "quadrupole_coupling_size_MHz": 8.24, "highest_NQR_line_MHz": 2.47}, "Au1": {"Vzz_1e21_V_per_m2": 3.57, "asymmetry": 0.0, "Vzz_axis": "along c (towards a neighbouring Y)", "isotope": "197Au", "quadrupole_coupling_size_MHz": 47.2, "highest_NQR_line_MHz": 23.6}, "Au2": {"Vzz_1e21_V_per_m2": -1.91, "asymmetry": 0.0, "Vzz_axis": "along c (towards a neighbouring In)", "isotope": "197Au", "quadrupole_coupling_size_MHz": 25.3, "highest_NQR_line_MHz": 12.6}, "In": {"Vzz_1e21_V_per_m2": 2.3, "asymmetry": 0.0, "isotope": "115In", "quadrupole_coupling_size_MHz": 42.9, "highest_NQR_line_MHz": 7.15}}}, "ground_state": {"method": "r²SCAN", "program": "dft", "energy_above_hull_meV_per_atom": 85, "magnetic_order": "none"}, "notes_on_the_results": {"notes": ["At Au1, a coarser mesh of k-points changes the gradient by 5%.", "At Au2, a coarser mesh of k-points changes the gradient by 16%.", "By Löwdin's projections in the DFT code, Au1's d orbitals hold 9.74 electrons, and dxy + dx²−y² − (dxz + dyz)/2 − dz² is 0.00, with z along the axis of Vzz; Au2's d orbitals hold 9.71 electrons, and dxy + dx²−y² − (dxz + dyz)/2 − dz² is +0.02, with z along the axis of Vzz. These counts move charge from anions to cations, so they compare only between sites with like neighbours, and to about 0.03 electron. A positive imbalance makes Vzz more positive, but uneven p orbitals, which aren't counted, often outweigh it.", "The gradient at Au1 and Au2 is less sure than the known error says. Those of linear gold(I) were 11 to 38% too small, and those of square-planar gold(III) up to 1.9 mm/s off, most of all where the measured one is near zero.", "At Y, Mg and In, a coarser mesh of k-points may change the gradient by up to a quarter, or by 0.04 × 10²¹ V/m² where it is small."]}, "run_times": {"this_property": ["r²SCAN single point with electric field gradients (8 atoms, 2,916 k-points): 54 s on 4 vCPUs (Intel Xeon).", "r²SCAN single point with electric field gradients on a coarser k-mesh as a check (8 atoms, 1,372 k-points): 61 s on 4 vCPUs (Intel Xeon).", "r²SCAN single point (8 atoms, 578 k-points): 23 s on 4 vCPUs (AMD EPYC).", "Together these used 9.2 vCPU-minutes."]}}